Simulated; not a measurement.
{"formula": "Rb2AlPu3O12", "space_group": "R-3m", "property": "magnetic ground state among collinear orders", "method": {"name": "r²SCAN", "program": "dft", "known_error": "On compounds of Ce, Yb and the actinides in our tests, it told rightly whether a magnet has a net moment or is an antiferromagnet in 29 of 41, and gave moments to 30 of 43 that have no magnetic order."}, "notes": ["The moments are spins alone, and a site's is that within a sphere whose radius is about 0.4 of its atom's shortest bond.", "A label such as O1 counts that element's sites, in the structure's order.", "The values with spin–orbit coupling rest on a further run, with no atom moved and the spins started along c. All the others leave it out. A small change in an actinide's spin doesn't show that the coupling matters little.", "A partly filled 5f shell has several states in r²SCAN, and a calculation can end in one that is up to 0.1 eV per atom above the lowest, with another gap and another ranking of the magnetic orders.", "The moments on plutonium are the spins alone, without the orbital moment, which opposes the spin and is usually as large or larger. The real moments on plutonium, and their order, may be quite different, or they may vanish.", "r²SCAN puts the filled 5f levels of plutonium too high and the empty ones too low, so the real gap may be much wider than r²SCAN's, as it was by 1.5 to 2 eV in our tests of three dioxides.", "With spin–orbit coupling a gap in r²SCAN is usually too narrow, so it needn't be nearer the real one than the gap without."], "caution": "Some of these results are doubtful; see the notes after them.", "structure": {"cell": {"a": 7.775, "c": 16.948}, "sites": [["Rb", "6c", 0, 0, 0.3697], ["Al", "3a", 0, 0, 0], ["Pu", "9d", 0.5, 0, 0.5], ["O", "18h", 0.1169, 0.8831, 0.9382], ["O", "18h", 0.1282, 0.8718, 0.1988]], "relaxed_in": "r²SCAN", "starting_structure": "a calculated one from the Alexandria database"}, "values": {"magnetic_order": "ferromagnetic", "kind_of_order_is_decided_in_this_method": false, "net_moment_μB_per_formula_unit": 5.0, "magnetisation_T": 0.2, "site_moments_μB": {"Pu": [1.89, 1.2], "O1": [-0.07, -0.11], "O2": [-0.09, -0.14]}, "with_spin_orbit": {"sizes_of_spin_moments_μB": {"Pu": {"from": 1.11, "to": 1.74}}, "net_spin_moment_μB_per_formula_unit": 4.76}, "without_it_on_the_same_k_points": {"sizes_of_spin_moments_μB": {"Pu": {"from": 1.2, "to": 1.89}}, "net_spin_moment_μB_per_formula_unit": 5.0}, "list_of_orders_from_another_structure_or_filling": [{"order": "spins opposed in none of the Pu–Pu pairs at 3.87 Å, all at 6.07 Å and none at 6.71 Å", "energy_meV_per_magnetic_atom": -3.7}, {"order": "parallel spins", "energy_meV_per_magnetic_atom": 0}, {"order": "spins opposed in 1/3 of the Pu–Pu pairs at 3.87 Å, 2/3 at 6.07 Å and 2/3 at 6.71 Å", "energy_meV_per_magnetic_atom": 8.3}, {"order": "spins opposed in 2/3 of the Pu–Pu pairs at 3.87 Å, 1/3 at 6.07 Å and 1/3 at 6.71 Å", "energy_meV_per_magnetic_atom": 23}]}, "ground_state": {"method": "r²SCAN", "program": "dft", "energy_above_hull_meV_per_atom": 89}, "notes_on_the_results": {"notes": ["By their coarse meshes of k-points, the list's energies can be several meV off.", "The runs in the list of orders had another structure, spin state or filling of the orbitals than the ground state, so their energies don't measure the coupling of its spins.", "The magnetic order is undecided, since an order that lay near or below parallel spins in rougher runs has no final run on this structure. The values are for the lowest that has one.", "This is the lowest state found from seven collinear starts. The list's distances and energies, per Pu, are from rougher runs with fewer k-points, on the structure to which parallel spins first relaxed. With the two compared states relaxed and with the full k-points, the best other state (spins opposed in 2/3 of the pairs at 3.87 Å, 1/3 at 6.07 Å and 1/3 at 6.71 Å) lies 23 meV per Pu higher. The list leaves out further states, from +25 up. In the list, the states at −3.7, 0 and +8.3 are metals.", "Parallel spins gain 81 meV per Pu by a distortion that changes the crystal's symmetry, to which an opposed order led. Much of that gain may come from another filling of the f orbitals, and not from the atoms' moves.", "A distortion to a lower symmetry strains the crystal by up to 0.8% and shifts atoms by up to 0.10 Å, which is averaged out in the structure that is given. Before that averaging, 2/3 of Pu has 6 O (2 at 1.88, 2 at 2.10 and 2 at 2.19 Å) and 1/3 has 6 O (2 at 1.93 and 4 at 2.03 Å).", "Another order, which lay 3.7 meV per Pu below parallel spins in the rougher runs, has no final run on this state's structure. So their lead may be smaller."]}}